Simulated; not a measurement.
{"formula": "Rb2NpI2Cl4", "space_group": "I4/mmm", "property": "altermagnetism and spin splitting", "method": {"name": "r²SCAN+U (U = 1 eV on Np)", "program": "dft", "known_error": "Its classing of a given order agreed with a second analysis for all 137 antiferromagnets in our tests, so it is as sure as the calculated order and structure."}, "notes": ["The values leave out spin–orbit coupling.", "The remaining notes are on the crystal's structure and ground state.", "The moments on neptunium are the spins alone, without the orbital moment, which opposes the spin and is usually as large or larger. The real moments on neptunium, and their order, may be quite different, or they may vanish.", "With spin–orbit coupling a gap in r²SCAN+U is usually too narrow, so it needn't be nearer the real one than the gap without.", "r²SCAN+U can choose the wrong magnetic order, or give one to a crystal that really has none."], "values": {"is_altermagnet": false, "largest_spin_moment_within_a_sphere_μB": 2.9}, "structure": {"cell": {"a": 7.704, "c": 11.359}, "sites": [["Rb", "4d", 0, 0.5, 0.25], ["Np", "2a", 0, 0, 0], ["I", "4e", 0, 0, 0.2662], ["Cl", "8h", 0.238, 0.238, 0]], "relaxed_in": "r²SCAN+U (U = 1 eV on Np)", "starting_structure": "a calculated one from the Alexandria database"}, "ground_state": {"method": "r²SCAN+U", "program": "dft", "energy_above_hull_meV_per_atom": 51, "magnetic_order": "antiferromagnetic"}, "notes_on_the_results": {"notes": ["In the calculated order, spins are parallel out to 7.70 Å, and opposed in all of the Np–Np pairs at 7.87 Å and in none at 10.90 Å. The real crystal's pattern can be another.", "It isn't an altermagnet, since a translation takes one spin's atoms to the other's, which makes the two spins' bands the same at every k-point. None of the orders that were searched is one.", "The remaining notes are on the crystal's structure and ground state.", "The spins lie 7.7 Å or more apart and hardly couple, so they would be paramagnetic at all but the lowest temperatures."]}}